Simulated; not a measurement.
{"formula": "FeTe2O5Br", "space_group": "P2_1/c", "property": "band gap", "method": {"name": "HSE06, without phonons or spin–orbit coupling, but for the values that name the coupling", "program": "dft", "known_error": "In our tests on 44 magnetic insulators of 3d metals, HSE06 missed the measured gap, mostly an edge of absorption, by 0.7 eV on average, and was usually too wide."}, "notes": ["Whether the gap is direct is judged in the zone of the magnetic cell, which is twice as large as the crystal's primitive cell and folds its bands.", "Excitations within a partly filled d shell can absorb light far below this gap.", "That is with the moments along c, and is only an estimate, since a magnet's band edges may be other states in the two methods.", "The remaining notes are on the crystal's structure and ground state.", "r²SCAN+U+rVV10 can choose the wrong magnetic order, or give one to a crystal that really has none."], "structure": {"cell": {"a": 13.394, "b": 6.596, "c": 14.221, "beta": 108.27}, "sites": [["Fe", "4e", 0.0631, 0.206, 0.1444], ["Fe", "4e", 0.1172, 0.002, 0.4751], ["Te", "4e", 0.109, 0.6909, 0.215], ["Te", "4e", 0.1972, 0.5176, 0.5207], ["Te", "4e", 0.2824, 0.2112, 0.3603], ["Te", "4e", 0.3618, 0.0341, 0.6411], ["Br", "4e", 0.3843, 0.6431, 0.7782], ["Br", "4e", 0.4328, 0.7192, 0.0414], ["O", "4e", 0.0139, 0.2483, 0.2559], ["O", "4e", 0.0375, 0.5126, 0.104], ["O", "4e", 0.0892, 0.7021, 0.4473], ["O", "4e", 0.0985, 0.5773, 0.6355], ["O", "4e", 0.1106, 0.2134, 0.0182], ["O", "4e", 0.188, 0.0155, 0.3775], ["O", "4e", 0.2126, 0.2292, 0.7249], ["O", "4e", 0.2107, 0.0522, 0.8922], ["O", "4e", 0.228, 0.5896, 0.0928], ["O", "4e", 0.3335, 0.2372, 0.546]], "relaxed_in": "r²SCAN+U+rVV10 (U = 2.5 eV on Fe)", "starting_structure": "a measured one from the Crystallography Open Database"}, "values": {"band_gap_eV": 2.91, "gap_type": "direct", "least_direct_gap_eV": 2.91, "band_gap_with_spin_orbit_eV": 2.85, "sizes_of_the_largest_moments_within_atomic_spheres_μB": {"Fe": 3.98, "O": 0.14}}, "measured": ["Measured: ordered moment 4.02 μB (single crystal, for Fe, amplitude of incommensurate modulated moment, combined 1.8 K and 5 K data, neutron diffraction)."], "ground_state": {"method": "r²SCAN+U+rVV10", "program": "dft", "energy_above_hull_meV_per_atom": 2, "band_gap_eV": 2.14, "band_gap_with_spin_orbit_eV": 2.07, "magnetic_order": "antiferromagnetic"}, "notes_on_the_results": {"notes": ["The gap with spin–orbit coupling is HSE06's, less the 0.06 eV that the coupling takes from the gap in r²SCAN+U+rVV10 on this structure."]}, "run_times": {"this_property": ["HSE06 single point with band energies (144 atoms, 2 k-points, bands at 2 k-points, spin-polarised): 7.4 min on 32 vCPUs (Intel Xeon)."]}}